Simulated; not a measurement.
{"formula": "Ba5Zn2(BO3)4F2", "space_group": "C2/c", "property": "band gap", "method": {"name": "HSE06, without phonons or spin–orbit coupling, but for the values that name the coupling", "program": "dft"}, "notes": ["Coordinates of k are in the reciprocal axes of the conventional cell."], "structure": {"cell": {"a": 25.793, "b": 7.285, "c": 8.008, "beta": 105.55}, "sites": [["Ba", "4e", 0, 0.0692, 0.25], ["Ba", "8f", 0.0747, 0.3893, 0.6651], ["Ba", "8f", 0.1675, 0.0935, 0.4035], ["Zn", "8f", 0.1911, 0.3456, 0.0167], ["B", "8f", 0.0767, 0.1929, 0.03], ["B", "8f", 0.225, 0.3477, 0.7239], ["O", "8f", 0.0244, 0.2525, 0.9605], ["O", "8f", 0.0874, 0.0168, 0.0912], ["O", "8f", 0.1171, 0.3184, 0.0282], ["O", "8f", 0.182, 0.2739, 0.7721], ["O", "8f", 0.2179, 0.4093, 0.556], ["O", "8f", 0.2242, 0.1438, 0.1644], ["F", "8f", 0.0776, 0.3123, 0.3512]], "relaxed_in": "r²SCAN", "starting_structure": "a calculated one from the Materials Project"}, "values": {"band_gap_eV": 5.49, "gap_type": "indirect", "valence_top_at": "zone-boundary point k = (0.5, 0.5, 0)", "conduction_bottom_at": "Γ", "least_direct_gap_eV": 5.55, "least_direct_gap_at": "Γ", "band_gap_with_spin_orbit_eV": 5.49}, "ground_state": {"method": "r²SCAN", "program": "dft", "energy_above_hull_meV_per_atom": 0, "band_gap_eV": 4.33, "magnetic_order": "none"}, "notes_on_the_results": {"notes": ["Spin–orbit coupling doesn't change the gap in r²SCAN on this structure, and so is taken not to change HSE06's."], "on_the_method": {"known_error": "In our tests on crystals other than halides to which it gave 4 to 6 eV, HSE06 missed 14 measured band gaps by 0.4 eV on average, nearly always too narrow, and 28 edges of absorption by as much, either way."}}, "run_times": {"this_property": ["HSE06 single point with band energies (50 atoms, 9 k-points, bands at 5 k-points): 52 s on 16 vCPUs (AMD EPYC).", "r²SCAN+SOC single point with band energies (50 atoms, 15 k-points, with a search for the band edges over many further k-points): 84 s on 16 vCPUs (AMD EPYC).", "Together these used 36 vCPU-minutes.", "Of these, the runs added for a study of the band edges with spin–orbit coupling (methods run: r²SCAN+SOC) used 22 vCPU-minutes.", "A calculation may also rest on runs that weren't added for it."]}}